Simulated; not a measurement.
{"formula": "Ca2P2O7", "space_group": "C2/m", "property": "elastic stiffness", "method": {"name": "r²SCAN, from the stresses under strains of about 1% with the atoms relaxed, at 0 K", "program": "dft", "known_error": "In our tests of r²SCAN on semiconductors and insulators without moments, the bulk modulus was typically 6% from the measured one (167 crystals), and the shear modulus 4%, mostly too high (57)."}, "notes": ["The constants are the independent ones, in Voigt's notation, with x along a and y in the plane of a and b.", "The first three moduli are a polycrystal's, as Hill's means of Reuss's and Voigt's bounds, and they give the sound speeds and the Debye temperature. The hydrostatic bulk modulus is a single crystal's, in the limit of zero pressure. The minimum conductivity is Cahill's estimate of what vibrations alone would carry in the same solid fully disordered, at high temperature, and isn't the crystal's.", "An elastically stable crystal can still have unstable vibrations.", "The remaining notes are on the crystal's structure and ground state.", "The gap in r²SCAN is typically 20 to 30% too narrow, by our tests."], "caution": "Some of these results are doubtful; see the notes after them.", "structure": {"cell": {"a": 6.875, "b": 9.13, "c": 4.657, "beta": 100.86}, "sites": [["Ca", "4g", 0, 0.3084, 0], ["P", "4i", 0.214, 0, 0.4129], ["O", "2c", 0, 0, 0.5], ["O", "4i", 0.3599, 0, 0.7011], ["O", "8j", 0.2262, 0.1388, 0.2354]], "relaxed_in": "r²SCAN", "starting_structure": "a calculated one from the Alexandria database"}, "values": {"bulk_modulus_GPa": 99.3, "shear_modulus_GPa": 46.7, "young_modulus_GPa": 121, "poisson_ratio": 0.3, "elastically_stable": true, "elastic_constants_GPa": {"C11": 210, "C12": 47.4, "C13": 67.2, "C22": 150, "C23": 87.0, "C33": 138, "C44": 63.9, "C55": 66.5, "C66": 39.8, "C15": -20.6, "C25": 28.7, "C35": 7.6, "C46": 25.2}, "density_g_per_cm3": 2.94, "hydrostatic_bulk_modulus_GPa": 98.4, "bulk_modulus_bounds_GPa": [98.4, 100], "shear_modulus_bounds_GPa": [39.6, 53.8], "universal_anisotropy_index": 1.8, "bulk_over_shear_modulus": 2.13, "young_moduli_along_x_y_z_GPa": [166, 85.5, 79.0], "linear_compressibilities_along_x_y_z_per_TPa": [2.59, 4.06, 3.51], "longitudinal_sound_speed_km_per_s": 7.41, "transverse_sound_speed_km_per_s": 3.99, "mean_sound_speed_km_per_s": 4.45, "debye_temperature_K": 563, "minimum_lattice_thermal_conductivity_W_per_m_K": 1.5}, "measured": ["Measured on Ca2P2O7 (phase not stated): density 3.09 g/cm³ (288 to 298 K).", "Measured on Ca2P2O7 (α, P21/c): density 2.95 g/cm³ (X-ray density, X-ray diffraction)."], "ground_state": {"method": "r²SCAN", "program": "dft", "energy_above_hull_meV_per_atom": 21, "magnetic_order": "none"}, "notes_on_the_results": {"notes": ["The crystal is so anisotropic that its polycrystal's shear modulus, and what follows from that, is only a rough guide.", "The remaining notes are on the crystal's structure and ground state.", "The crystal lies 21 meV per atom above another structure of this formula, in space group P4_1."]}, "run_times": {"this_property": ["r²SCAN relaxation in a fixed cell for the elastic constants, 9 runs (11 atoms, 150 k-points): from 5 s (1 step) to 18 s (5 steps) on 16 vCPUs (AMD EPYC), summing to 1.8 min."]}}